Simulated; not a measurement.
{"formula": "NaOH", "space_group": "P2_1/m", "property": "orbital make-up of the electronic states", "method": {"name": "r²SCAN+rVV10, with Löwdin's projections of the states", "program": "our DFT code", "known_error": "In our tests on 61 crystals, our DFT code and VASP agreed within 0.05 eV on a centre and 1 point on a share nine times in ten, but another choice of orbitals often changes a share by 10 to 60% of itself, and typically moves a centre by 0.1 eV, or by 0.3 for an early metal's d and 0.7 for a metal's p."}, "notes": ["Our DFT code projects the states on free atoms' orbitals, made orthogonal by Löwdin's method, and our own script averages over energy, so counts and shares are approximate.", "A shell's centre is the mean energy of the middle 80% of its filled states, over all its element's atoms, and its marks are the means around their 10% and 90% points. Its count includes its share of the bonds, so a formally empty shell has one too.", "What a shell has below the lowest energy that is counted, as in the 2s bands of N, O and F, is left out, so its count can be short.", "Energies are from the valence-band top, and states are counted down to −12 eV. A shell may have gaps between its marks, so its centre is a mean and needn't be a level. Weight in a distant band can pull a mark far out, and the centre too.", "The shares of the highest filled and the lowest empty state are means over any states that are degenerate with them. Those within 0.3 eV can differ, since a flatter band nearby can outweigh that state.", "The remaining notes are on the crystal's structure and ground state.", "The gap in r²SCAN+rVV10 is typically 20 to 30% too narrow, by our tests."], "caution": "Some of these results are doubtful; see the notes after them.", "structure": {"cell": {"a": 3.328, "b": 3.47, "c": 5.14, "beta": 101.31}, "sites": [["Na", "2e", 0.1919, 0.25, 0.301], ["O", "2e", 0.2914, 0.25, 0.758], ["H", "2e", 0.5072, 0.25, 0.9131]], "relaxed_in": "r²SCAN+rVV10", "starting_structure": "a calculated one from the Materials Project"}, "values": {"filled_shells": {"O 2p": {"electrons_per_atom": 5.2, "centre_eV": -1.66, "lower_mark_eV": -4.8, "upper_mark_eV": -0.3}, "H 1s": {"electrons_per_atom": 0.3, "centre_eV": -4.66, "lower_mark_eV": -5.1, "upper_mark_eV": -4.1}}, "shares_within_0.3_eV_of_the_valence_band_top_percent": {"O 2p": 98, "the rest": 1}, "shares_within_0.3_eV_of_the_conduction_band_bottom_percent": {"H 1s": 8, "O 2p": 5, "the rest": 87}, "shares_of_the_highest_filled_state_percent": {"O 2p": 99, "the rest": 1}, "shares_of_the_lowest_empty_state_percent": {"H 1s": 8, "O 2p": 2, "the rest": 90}}, "ground_state": {"method": "r²SCAN+rVV10", "program": "our DFT code", "energy_above_hull_meV_per_atom": 10, "magnetic_order": "none"}, "notes_on_the_results": {"notes": ["The rest of the states lies in shells that aren't named, such as most elements' outer s, or in no orbital, as between the atoms. At the conduction-band bottom it is so large that the named shells are a poor description. Most metals' empty p shells aren't projected on, so their neighbours' counts and shares take in part of that weight.", "The remaining notes are on the crystal's structure and ground state.", "The crystal lies 10 meV per atom above another structure of this formula, one from the Materials Project in space group Pbcm."]}, "run_times": {"this_property": ["Our DFT code, r²SCAN+rVV10 single point with density of states (6 atoms, 280 k-points, 2,992-point k-mesh for the density of states): 6 s on 16 vCPUs (AMD EPYC)."]}}